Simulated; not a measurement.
{"formula": "LaY2Mg3", "space_group": "P4/mmm", "property": "magnetic ground state among collinear orders", "method": {"name": "r²SCAN", "program": "dft", "known_error": "On metals with no moment on V to Ni or in an f shell in our tests, it told rightly whether a magnet has a net moment or is an antiferromagnet in 4 of 7, gave moments to 7 of 18 that have no magnetic order, and made weak magnets' moments several times too large. Its competing phases and elements may have used any of our builds. Put on one zero, their energies agreed within 0.13 meV per atom in nine of ten, but about one magnetic run in fifty ended in another state."}, "notes": ["The moments are spins alone, and a site's is that within a sphere whose radius is about 0.4 of its atom's shortest bond.", "The polarisation is averaged over about 0.1 eV."], "caution": "Some of these results are doubtful; see the notes after them.", "values": {"magnetic_order": "ferrimagnetic", "kind_of_order_is_decided_in_this_method": false, "net_moment_μB_per_formula_unit": 0.06, "magnetisation_T": 0.004, "site_moments_μB": {"La": -0.09, "Y": 0.05}, "spin_polarisation_at_fermi_level_percent": 2, "list_of_orders": [{"order": "parallel spins", "energy_meV_per_magnetic_atom": 0}, {"order": "no moments", "energy_meV_per_magnetic_atom": 1.0}]}, "structure": {"cell": {"a": 3.822, "c": 11.899}, "sites": [["La", "1a", 0, 0, 0], ["Y", "2g", 0, 0, 0.3395], ["Mg", "1d", 0.5, 0.5, 0.5], ["Mg", "2h", 0.5, 0.5, 0.1813]], "relaxed_in": "r²SCAN", "starting_structure": "a calculated one from the Alexandria database"}, "ground_state": {"method": "r²SCAN", "program": "dft", "energy_above_hull_meV_per_atom": 9}, "notes_on_the_results": {"notes": ["By their coarse meshes of k-points, the list's energies can be several meV off.", "The magnetic order is undecided, since the lowest states are too close to rank with confidence. The values are for one of them. Spins are parallel out to 3.82 Å, and opposed in all of the La–Y pairs at 4.04 Å and in none of the Y–Y pairs at 5.40 Å. DFT often gives a metal weak moments that the real one lacks, so this one's may not be real.", "This is the lowest state found from two collinear starts. The list's distances and energies, per La or Y atom, are from rougher runs with fewer k-points, on the structure relaxed from parallel spins. With the two compared states relaxed and with the full k-points, the best other state whose large spins aren't parallel lies 0.2 meV per La or Y atom higher."]}}